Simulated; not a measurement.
{"formula": "LiGaTe2", "space_group": "I-42d", "property": "relaxed structure and ground state", "method": {"name": "PBE0", "program": "dft", "in_general": "The crystal is relaxed with density functional theory in a plane-wave PAW code, using PBE0, a hybrid functional with a quarter of exact exchange, with spin. DFT starts from a learned potential's guess (PET-MAD or PET-OMat) where that lies near the starting structure, and from the starting structure too where the guess goes far. A few collinear magnetic orders are tried wherever a moment survives, and the relaxation keeps the starting symmetry unless such an order lowers it. All this is at 0 K, for perfectly ordered crystals, without zero-point energy, spin–orbit coupling, a Hubbard U or long-range dispersion forces. Here r²SCAN relaxes each crystal first and searches its magnetic orders. PBE0 then relaxes it again on a coarser k-mesh, and its energy is corrected to the usual mesh by the change that r²SCAN shows between the two. In HSE06, where we tested it, that leaves an error of about 2 meV per atom in an insulator, and up to 20 in a metal. Where both functionals give a crystal no moments and a gap of over 0.15 eV, and r²SCAN shows that the coarser mesh displaces its structure, that is corrected in the same way.", "caveats": ["Here k is in the reciprocal axes of the conventional cell. PBE0 is meant for wide gaps. In our tests, those that it put under 5 eV were 0.5 eV too wide on average, though ZnO's and AgCl's were a little too narrow.", "Spin–orbit coupling, which is left out, may narrow this gap. In our tests on 257 tellurides, pooled over methods from PBE and r²SCAN to hybrids and G₀W₀, it took 0.2 eV off the gap in the median, and up to 0.6."]}, "values": {"volume_Å3_per_atom": 29.85, "density_g_per_cm3": 4.62, "formation_energy_eV_per_atom": -0.769, "band_gap_eV": 3.17, "least_direct_gap_eV": 3.22, "magnetic_order": "none"}, "structure": {"cell": {"a": 6.354, "c": 11.829}, "sites": [["Li", "4a", 0, 0, 0], ["Ga", "4b", 0, 0, 0.5], ["Te", "8d", 0.2666, 0.25, 0.125]], "relaxed_in": "PBE0", "starting_structure": "a calculated one from the Materials Project", "before_relaxation": {"space_group": "I-42d", "cell": {"a": 6.357, "c": 11.859}, "sites": [["Li", "4a", 0, 0, 0], ["Ga", "4b", 0, 0, 0.5], ["Te", "8d", 0.2661, 0.25, 0.125]]}}, "notes_on_the_results": {"notes": ["Relaxed LiGaTe₂: space group I-42d, 8 atoms in the primitive cell, 29.85 Å³ per atom, 4.62 g/cm³", "Neighbours: Li has 4 Te at 2.75 Å [LiTe₄ tetrahedron, angles 107 to 115°]. Ga has 4 Te at 2.63 Å [GaTe₄ tetrahedron]. Te has 2 Ga at 2.63 Å and 2 Li at 2.75 Å.", "Formation energy: −0.769 eV per atom, from bcc Li (space group Im-3m), α-Ga (space group Cmce) and trigonal Te (space group P3_121).", "Magnetism: no moments.", "r²SCAN had relaxed the crystal to 30.04 Å³ per atom.", "Band gap (PBE0): 3.17 eV, indirect, from Γ to a point near k = (0, 0, 0.93). The least direct gap is 3.22 eV, at Γ. Spin–orbit coupling, which is left out, may narrow this gap. In our tests on 257 tellurides, pooled over methods from PBE and r²SCAN to hybrids and G₀W₀, it took 0.2 eV off the gap in the median, and up to 0.6. On this structure r²SCAN's gap is 2.07 eV, and its least direct gap is 2.21 eV. Here k is in the reciprocal axes of the conventional cell. PBE0 is meant for wide gaps. In our tests, those that it put under 5 eV were 0.5 eV too wide on average, though ZnO's and AgCl's were a little too narrow."]}, "run_times": {"this_calculation": ["r²SCAN single point, 4 runs (8 atoms): from 5 s (3×3×3 k-mesh) to 12 s (36 k-points, spin-polarised) on 4 vCPUs, summing to 35 s.", "r²SCAN relaxation (8 atoms, 36 k-points, 5 steps): 14 s on 4 vCPUs (Intel Xeon Platinum 8488C).", "PBE0 relaxation (8 atoms, 3×3×3 k-mesh, 4 steps): 40 s on 16 vCPUs (Intel Xeon).", "r²SCAN single point with band energies, 3 runs (8 atoms, 36 k-points): from 6 s (bands at 6 k-points) to 12 s (bands at 49 k-points) on 4 vCPUs (AMD EPYC), summing to 27 s.", "PBE0 single point with band energies (8 atoms, 75 k-points, bands at 3 k-points): 39 s on 16 vCPUs (AMD EPYC).", "Together these used 26 vCPU-minutes."]}}